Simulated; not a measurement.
{"formula": "SrLaRhO4", "space_group": "I4mm", "property": "electronic permittivity and Born charges", "method": {"name": "HSE06 perturbation theory, with the ions held, on the structure from r²SCAN", "program": "dft", "known_error": "In our tests of HSE06 on 19 crystals without moments, the electronic permittivity was typically 2% from the measured one, and at worst 35% too low."}, "notes": ["HSE06, or a U, can also open a gap in a crystal that is really a metal, and an insulator's response then doesn't apply to it.", "The indices and the reflectance, at normal incidence, hold well below the gap and above the vibrations, and the polarisability is by Clausius and Mossotti's relation. A single permittivity is a mean over directions, and the single index and the reflectance follow from the mean electronic permittivity. The principal indices are listed lowest first, and the birefringence is their spread.", "Tensors have x along a and y in the plane of a and b, and a Born tensor is that of the atom at its site's listed position, with a row for each direction of the field. An element's sites are numbered in the structure's order.", "The structure's stability wasn't tested in HSE06."], "caution": "Some of these results are doubtful; see the notes after them.", "structure": {"cell": {"a": 3.961, "c": 12.389}, "sites": [["Sr", "2a", 0, 0, 0], ["La", "2a", 0, 0, 0.2807], ["Rh", "2a", 0, 0, 0.6345], ["O", "2a", 0, 0, 0.4679], ["O", "2a", 0, 0, 0.8048], ["O", "4b", 0, 0.5, 0.152]], "relaxed_in": "r²SCAN", "starting_structure": "a calculated one from the Alexandria database"}, "values": {"electronic_permittivity": 5.17, "refractive_index": 2.27, "principal_refractive_indices": [2.273, 2.275, 2.275], "birefringence": 0.002, "reflectance_below_the_gap": 0.151, "electronic_polarisability_Å3_per_formula_unit": 13.5, "electronic_permittivity_tensor": [[5.18, 0, 0], [0, 5.18, 0], [0, 0, 5.17]], "born_charges_e": [{"site": "Sr", "mean": 2.66, "tensor": [[2.47, 0, 0], [0, 2.47, 0], [0, 0, 3.04]]}, {"site": "La", "mean": 4.15, "tensor": [[4.0, 0, 0], [0, 4.0, 0], [0, 0, 4.43]]}, {"site": "Rh", "mean": 3.09, "tensor": [[3.4, 0, 0], [0, 3.4, 0], [0, 0, 2.45]]}, {"site": "O1", "mean": -2.37, "tensor": [[-1.51, 0, 0], [0, -1.51, 0], [0, 0, -4.09]]}, {"site": "O2", "mean": -2.48, "tensor": [[-2.1, 0, 0], [0, -2.1, 0], [0, 0, -3.24]]}, {"site": "O3", "mean": -2.52, "tensor": [[-4.32, 0, 0], [0, -1.96, 0], [0, 0, -1.29]]}]}, "ground_state": {"method": "r²SCAN", "program": "dft", "energy_above_hull_meV_per_atom": 30, "magnetic_order": "none"}, "notes_on_the_results": {"notes": ["The crystal has no gap in r²SCAN, and a separate run found one of 1.51 eV in HSE06. In our tests on eight semiconductors of Ru or Ir, HSE06's gaps were 0.3 eV wider than measured on average, and r²SCAN's were the nearer in six.", "Where the gap without exact exchange is narrow or closed, as it is here, HSE06's electronic permittivity can be far off.", "The remaining notes are on the crystal's structure and ground state.", "The ground state's bands, in r²SCAN, touch or overlap only slightly, and that functional can close a real gap."]}, "run_times": {"this_property": ["HSE06 single point (7 atoms, 100 k-points): 18 s on 16 vCPUs (Intel Xeon).", "HSE06 DFPT permittivity and Born charges with their ground state (7 atoms, 100 k-points, further k-points of its own for the field's response): 2.0 min on 16 vCPUs (AMD EPYC).", "Together these used 37 vCPU-minutes."]}}